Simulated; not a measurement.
{"formula": "CuPt2S4", "space_group": "P2/m", "property": "infrared spectrum", "method": {"name": "r²SCAN, from the harmonic vibrations at Γ and the Born charges", "program": "dft", "known_error": "In our tests of r²SCAN on 200 measured infrared and Raman lines of 41 crystals, half of the frequencies were within 1.6% and nine in ten within 7%, soft ones worst, but no intensity was compared with a measurement."}, "notes": ["By symmetry, the optical modes are 10Ag + 8Bg, seen in Raman spectra alone; and 8Au + 13Bu, seen in infrared spectra alone.", "Only a few kinds of bond are examined in naming a mode's motion, so it may also stretch others.", "The lines are at their harmonic, transverse frequencies. Stability away from Γ wasn't calculated. Intensities are areas, averaged over directions and for a mole of the formula as it's written. A relative one has the largest as 100, and is null where symmetry forbids the line. Brackets give the direction of the field that is absorbed. Only the main shares of the kinetic energy are given.", "The values leave out spin–orbit coupling.", "The remaining notes are on the crystal's structure and ground state.", "r²SCAN puts Cu's and Ag's filled d levels too high, so such a compound's gap is typically 0.6 to 1.1 eV too narrow, and can close."], "caution": "Some of these results are doubtful; see the notes after them.", "structure": {"cell": {"a": 6.23, "b": 6.931, "c": 6.417, "beta": 115.22}, "sites": [["Cu", "2m", 0.1612, 0, 0.3577], ["Pt", "1b", 0, 0.5, 0], ["Pt", "1h", 0.5, 0.5, 0.5], ["Pt", "2j", 0.5, 0.2484, 0], ["S", "2m", 0.2468, 0, 0.755], ["S", "2n", 0.2366, 0.5, 0.783], ["S", "4o", 0.2834, 0.2676, 0.2308]], "relaxed_in": "r²SCAN", "starting_structure": "a calculated one from the Materials Project"}, "values": {"infrared_active_lines": 21, "strongest_line_cm-1": null}, "ground_state": {"method": "r²SCAN", "program": "dft", "energy_above_hull_meV_per_atom": 0, "magnetic_order": "none"}, "notes_on_the_results": {"notes": ["In r²SCAN the gap is only 0.26 eV, under the 0.3 eV that we ask of an infrared spectrum. So the spectrum's numbers are only as calculated, and none but the number of lines counts as a value.", "The second strongest line, at 318 cm⁻¹, is 98% as strong as the strongest, so a small error could make them change places.", "The Born charges, as means over directions and each element's atoms, are 0.11 for Cu, 0.75 for Pt and −0.40 for S. A line's dipole needn't follow from the mean Born charges, since their principal values run from −0.24 to 0.50 for Cu, from −2.02 to 3.74 for Pt and from −1.58 to 0.70 for S."]}, "run_times": {"this_property": ["r²SCAN DFPT Γ-point phonons, permittivity and Born charges with their ground state (14 atoms, 168 k-points, further k-points of its own for the field's response): 4.8 min on 16 vCPUs (AMD EPYC)."]}}